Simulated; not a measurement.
{"formula": "EuPdSbO6", "space_group": "P-31c", "property": "Mössbauer parameters", "of": {"nucleus": "151Eu"}, "method": {"name": "r²SCAN", "program": "dft", "known_error": "In our tests its isomer shifts missed 26 measured ones by 1.3 mm/s on average, of a range of 14."}, "notes": ["The parameters are for atoms at rest. Velocities are for the γ ray of 21.54 keV. The coupling is eQVzz, for the ground level's tabulated quadrupole moment Q of +903 mb (Stone, IAEA, INDC(NDS)-0833, 2021).", "The isomer shift is against EuF₃, from the density at the nucleus by a straight line that is fitted to the measured shifts of 26 sites. It spreads the shifts of Eu(II) about half as widely again as they are measured. For Eu(III) it has held only in oxides and a fluoride. Beside Cl and Br, r²SCAN left that ion partly divalent, and its shift 4 mm/s too low. We haven't compared this nucleus's calculated couplings with measured ones.", "Spin–orbit coupling is left out, which can move the gradients at and beside Eu and Sb. In our tests it moved some heavy elements' by next to nothing, and Bi's in Bi₂Se₃ by over half.", "The gradients are those of the magnetic state, whose order, uneven filling of the orbitals or slight distortion can give a site a gradient or an asymmetry that the structure's symmetry forbids.", "The line was fitted to shifts from −13.6 to +0.8 mm/s, so one outside that range may be further off.", "The remaining notes are on the crystal's structure and ground state.", "r²SCAN puts Eu's filled 4f levels too high, which narrows the gap of a compound of divalent Eu or closes it, and its volume can be 5% too small. It also binds trivalent Eu too weakly, by about 0.6 eV for each Eu atom beyond its usual error, in our test against measurement.", "Beside the open 4f shell of trivalent Ce, Eu or Yb, the gap in r²SCAN usually opens at the 4f levels, and was 4 to 8 times too narrow in our tests on five oxides.", "r²SCAN can choose the wrong magnetic order, or give one to a crystal that really has none."], "caution": "The crystal's structure or ground state is in some doubt; see the notes after the results.", "structure": {"cell": {"a": 5.204, "c": 10.031}, "sites": [["Eu", "2b", 0, 0, 0], ["Pd", "2c", "1/3", "2/3", 0.25], ["Sb", "2d", "2/3", "1/3", 0.25], ["O", "12i", 0.0008, 0.3622, 0.6408]], "relaxed_in": "r²SCAN", "starting_structure": "a guess, made by putting other elements into another crystal's structure, and relaxing or resizing it with learned potentials"}, "values": {"sites": {"Eu": {"isomer_shift_mm_per_s": 0.9, "quadrupole_coupling_mm_per_s": null}}}, "ground_state": {"method": "r²SCAN", "program": "dft", "energy_above_hull_meV_per_atom": 0, "magnetic_order": "ferromagnetic", "kind_of_order_is_decided_in_this_method": false}, "notes_on_the_results": {"notes": ["At Eu the calculation gives a quadrupole coupling eQVzz of −9.52 mm/s, from Vzz = −7.57 at 53° to its shortest bond (to O) and η = 0.64, with Vzz in 10²¹ V/m².", "No quadrupole coupling is given as a value, since the f shell isn't half full, and this calculation can't be relied on for which of its orbitals are filled.", "No hyperfine field is given, since in our tests at Eu and Gd its contact part was 3 to 8 times the whole measured field.", "The remaining notes are on the crystal's structure and ground state.", "Its Eu has a moment of about 6 μB, which marks it as trivalent, or nearly so. The real trivalent ion has no moment in its ground state, since its orbital moment, which is left out here, cancels its spin. r²SCAN also puts its one empty majority-spin 4f level at or just above the Fermi level, which closes any real gap or makes it far too narrow.", "A distortion to a lower symmetry strains the crystal by up to 0.3% and shifts atoms by up to 0.01 Å, which is averaged out in the structure that is given."]}, "run_times": {"this_property": ["r²SCAN single point with electric field gradients (72 atoms, 48 k-points, spin-polarised): 33 min on 32 vCPUs (Intel Xeon)."]}}